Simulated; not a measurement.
{"material": "amorphous SiO₂/largely crystalline HfO₂ with an oxide layer of 75% Li and 25% Na", "family": "dipole layers between amorphous silica and largely crystalline hafnia", "design": {"dopant": "Li", "codopant": "Na", "share": 25}, "added_cations_1e14_per_cm2": {"Li": 5.44, "Na": 1.81}, "method": "Learned potentials made this structure. NEP89 quenched the two films, and PET-MAD relaxed them, and then, with every mass set to 25 u, melted the middle of the stack at 5000 K, held it at 3200 K for 4.5 ps, cooled it to 1400 K in 9 ps and then to 100 K, and relaxed it. r²SCAN at 500 eV (PAW, Γ point, dipole correction) then relaxed it for up to 12 steps, towards 0.12 eV/Å. Atoms tagged 0 stayed where the potentials put them, and those tagged 2 moved as one body. The undoped stacks' and crystalline oxides' values were calculated beforehand in the DFT code, with the same PAW files. A threshold shift is the vacuum step of a blank, which is the same stack with a layer of HfO₂, less this stack's.", "check_against_measurements": "This method missed its check: for six elements, differences between mean shifts were 0.32 V off, where 0.25 was allowed and predicting no change gives 0.44. That supports a large change's direction, and not its size. The other quantities are unchecked. No measured shift was compared for Li. No measured shift was compared for Na.", "limits": "There is no silicon channel, gate metal or fixed charge, and the layer was put at the interface by hand. The potentials have no explicit long-range electrostatics. PET-MAD's energies favour large dipoles more than r²SCAN's do, so it probably exaggerates differences between layers. The slab's free faces can set its gap. The melt's height is fixed by an assumed volume for each oxide, which the added thickness mostly repeats.", "note": "This is one small glass. Its step scatters from glass to glass by 0.6 to 1.2 V, depending on the layer, so only the mean of many is a prediction. A state's shares are as the DFT code divides it among the atoms, and another division would give other shares.", "zero_of_the_shifts": "The blank only adds HfO₂ to HfO₂, which should shift nothing, yet its vacuum step lies 0.26 ± 0.05 V from that of the stack with no layer, for an unknown cause. So the zero of these shifts is unsure by about that much, and those from the blank were mostly more negative than the measured ones.", "threshold_shift_of_all_cells_V": {"mean": -1.028, "standard_error": 0.078, "cells": 127, "mean_from_the_stack_with_no_layer": -0.762}, "r2SCAN": {"vacuum_step_hafnia_less_silica_eV": -1.51, "slab_gap_eV": 3.824, "highest_filled_state_shares": {"Si": 0.04, "O": 0.93, "Hf": 0.0, "Li": 0.03, "Na": 0.0}, "lowest_empty_state_shares": {"Si": 0.0, "O": 0.46, "Hf": 0.54, "Li": 0.0, "Na": 0.0}, "threshold_shift_V": -0.03, "largest_force_left_eV_per_angstrom": 0.11, "dopants": {"Li": {"effective_coordination_number": 2.99, "oxygen_bond_angstrom": 1.964, "share_of_its_oxygens_on_Si": 0.62, "share_of_its_oxygens_on_Hf": 0.44}, "Na": {"effective_coordination_number": 3.85, "oxygen_bond_angstrom": 2.326, "share_of_its_oxygens_on_Si": 0.88, "share_of_its_oxygens_on_Hf": 0.5}}, "Si_O_Si_bridges": 42, "oxygens_on_one_Si": 13, "O_O_bonds": 0}, "structure_from_the_learned_potentials": {"cell_angstrom": [10.5, 10.5, 28.0], "elements": "Si O Si O O O O Si Si Si O Si Si O O O O O Si O O O Si Si O O Si O O Si Si O Si O O O O O Si O O Si O O O O O Si Si O O O O Si Si O O O O O O Si Si O O O O Si O Si O O O Hf Hf O Hf Hf O Hf Hf O O O O O O O O O Hf Hf Hf O O O O O O O Hf Hf Hf Hf O O O O Hf O O O Hf O O Hf O O O O O Hf O O O O O Hf O O O O Hf O Hf Hf Hf Hf O O O O O Hf Li Na O Li O O Li Na O Li Li Li", "tags": "111110010000110110011101010101100001001110000101001011000001110010111011222111211211211111222111121211121212111112122212112122121112111112111221111111111111", "positions_angstrom": [[7.585, 5.714, 9.854], [8.95, 6.26, 10.571], [2.569, 6.618, 11.65], [2.223, 3.419, 14.059], [7.642, 4.102, 9.53], [4.228, 0.771, 6.094], [3.615, 0.023, 8.449], [10.328, 6.993, 10.121], [8.544, 1.323, 6.21], [1.654, 8.799, 6.715], [7.317, 7.693, 6.192], [6.32, 3.353, 6.247], [7.395, 1.296, 13.896], [5.929, 2.533, 10.575], [10.498, 6.438, 8.636], [8.791, 2.035, 13.888], [10.289, 8.588, 10.295], [3.289, 8.769, 6.546], [4.272, 9.977, 7.064], [6.495, 6.031, 10.994], [0.216, 10.168, 12.381], [7.386, 0.036, 12.776], [1.027, 1.058, 5.926], [6.212, 3.359, 9.218], [3.034, 5.487, 8.111], [3.727, 2.598, 12.078], [7.544, 6.204, 6.834], [3.24, 5.358, 10.81], [8.376, 9.32, 8.075], [5.207, 2.015, 11.916], [3.056, 8.853, 15.682], [3.107, 3.1, 7.221], [0.102, 6.146, 7.056], [7.594, 2.522, 5.662], [7.888, 10.376, 5.795], [0.328, 0.554, 15.935], [9.104, 5.886, 6.527], [1.35, 9.315, 8.256], [2.261, 2.382, 12.79], [9.796, 0.54, 9.94], [1.046, 6.519, 11.065], [2.081, 4.222, 7.756], [1.308, 1.248, 7.531], [0.946, 4.78, 6.748], [2.177, 1.953, 5.148], [2.232, 1.048, 13.715], [8.712, 1.345, 7.855], [6.575, 10.169, 11.393], [7.343, 9.203, 6.795], [6.665, 4.953, 6.254], [7.306, 0.227, 10.041], [1.139, 9.95, 5.668], [5.127, 0.407, 11.657], [4.027, 5.623, 9.361], [8.544, 0.18, 8.979], [5.803, 9.532, 7.186], [6.145, 2.661, 7.725], [0.892, 7.412, 6.406], [7.179, 6.339, 8.413], [6.098, 2.274, 13.293], [1.386, 3.659, 9.08], [0.271, 10.052, 10.828], [2.012, 0.276, 8.643], [4.918, 3.121, 5.41], [2.397, 6.309, 13.201], [10.025, 1.533, 5.566], [1.689, 0.294, 10.24], [5.282, 7.325, 11.194], [5.051, 4.431, 9.152], [3.613, 2.255, 5.921], [4.773, 7.022, 9.582], [6.24, 8.645, 11.103], [1.989, 9.663, 21.003], [8.995, 7.992, 22.134], [0.256, 5.555, 20.525], [0.746, 3.285, 16.216], [8.982, 2.634, 19.892], [7.326, 5.614, 16.542], [9.005, 4.566, 21.031], [1.946, 5.233, 14.744], [5.336, 7.781, 18.174], [7.246, 6.747, 22.262], [2.042, 5.586, 16.867], [7.268, 1.155, 19.737], [5.493, 1.6, 21.708], [3.265, 10.428, 16.076], [8.984, 1.714, 17.905], [1.58, 8.343, 16.091], [1.053, 2.671, 11.801], [5.536, 1.776, 18.002], [3.736, 0.264, 21.541], [7.237, 0.264, 21.552], [5.493, 8.0, 22.127], [5.782, 9.731, 17.888], [3.681, 3.686, 19.25], [6.262, 7.446, 16.323], [1.951, 1.288, 17.983], [3.748, 9.186, 22.844], [8.606, 9.648, 17.748], [8.996, 1.596, 21.724], [0.011, 0.283, 17.838], [1.958, 1.792, 15.674], [3.952, 0.404, 17.938], [3.756, 5.558, 20.524], [3.794, 6.262, 18.609], [1.995, 1.6, 21.706], [7.224, 6.65, 18.599], [1.984, 7.093, 20.327], [5.034, 6.923, 14.765], [3.755, 1.256, 19.795], [5.749, 4.683, 17.328], [0.461, 8.862, 18.47], [1.938, 2.578, 19.877], [5.506, 4.572, 21.021], [0.076, 5.601, 14.986], [0.235, 0.262, 21.551], [5.486, 7.092, 20.321], [3.745, 6.745, 22.264], [9.073, 6.776, 16.715], [0.241, 9.182, 22.852], [3.756, 8.554, 14.281], [7.218, 0.693, 17.479], [7.235, 9.185, 22.852], [3.877, 7.729, 16.605], [2.005, 4.57, 21.022], [0.246, 6.741, 22.271], [7.281, 3.686, 19.488], [7.261, 5.556, 20.523], [0.253, 3.676, 19.331], [6.643, 5.448, 14.672], [8.633, 4.125, 16.725], [5.494, 9.665, 20.992], [3.845, 4.475, 17.246], [3.446, 9.018, 18.633], [10.392, 5.012, 16.863], [9.145, 7.795, 18.372], [5.574, 2.65, 19.91], [1.992, 7.995, 22.132], [4.034, 5.251, 15.24], [0.246, 6.275, 18.577], [0.203, 1.174, 19.766], [8.998, 7.089, 20.326], [8.989, 9.659, 21.006], [2.071, 7.526, 18.077], [6.953, 5.815, 12.844], [0.082, 9.276, 14.451], [5.388, 6.94, 12.828], [9.373, 2.549, 15.689], [3.547, 7.875, 11.442], [7.06, 0.893, 15.465], [5.491, 3.86, 14.649], [3.164, 9.849, 12.463], [3.594, 2.692, 16.44], [0.498, 2.324, 9.96], [1.614, 4.234, 10.748], [10.196, 1.5, 12.803]]}, "structure_after_r2SCAN": {"cell_angstrom": [10.5, 10.5, 28.0], "elements": "Si O Si O O O O Si Si Si O Si Si O O O O O Si O O O Si Si O O Si O O Si Si O Si O O O O O Si O O Si O O O O O Si Si O O O O Si Si O O O O O O Si Si O O O O Si O Si O O O Hf Hf O Hf Hf O Hf Hf O O O O O O O O O Hf Hf Hf O O O O O O O Hf Hf Hf Hf O O O O Hf O O O Hf O O Hf O O O O O Hf O O O O O Hf O O O O Hf O Hf Hf Hf Hf O O O O O Hf Li Na O Li O O Li Na O Li Li Li", "tags": "111110010000110110011101010101100001001110000101001011000001110010111011222111211211211111222111121211121212111112122212112122121112111112111221111111111111", "positions_angstrom": [[7.556, 5.727, 9.867], [8.924, 6.278, 10.57], [2.576, 6.627, 11.608], [2.164, 3.5, 13.784], [7.629, 4.104, 9.576], [4.228, 0.771, 6.094], [3.615, 0.023, 8.449], [10.324, 6.97, 10.13], [8.544, 1.323, 6.21], [1.654, 8.799, 6.715], [7.317, 7.693, 6.192], [6.32, 3.353, 6.247], [7.142, 1.401, 13.784], [5.808, 2.545, 10.503], [10.498, 6.438, 8.636], [8.505, 2.191, 13.721], [10.33, 8.563, 10.316], [3.289, 8.769, 6.546], [4.272, 9.977, 7.064], [6.44, 6.074, 10.98], [0.062, 10.217, 12.354], [7.209, 0.089, 12.735], [1.027, 1.058, 5.926], [6.201, 3.384, 9.195], [3.034, 5.487, 8.111], [3.482, 2.474, 11.8], [7.544, 6.204, 6.834], [3.289, 5.375, 10.788], [8.376, 9.32, 8.075], [5.0, 1.986, 11.763], [2.717, 9.023, 15.524], [3.107, 3.1, 7.221], [0.102, 6.146, 7.056], [7.594, 2.522, 5.662], [7.888, 10.376, 5.795], [-0.019, 0.804, 15.782], [9.104, 5.886, 6.527], [1.35, 9.315, 8.256], [2.055, 2.373, 12.61], [9.814, 0.53, 9.896], [1.036, 6.441, 11.073], [2.081, 4.222, 7.756], [1.308, 1.248, 7.531], [0.946, 4.78, 6.748], [2.177, 1.953, 5.148], [2.011, 1.1, 13.609], [8.712, 1.345, 7.855], [6.496, 10.208, 11.306], [7.343, 9.203, 6.795], [6.665, 4.953, 6.254], [7.304, 0.304, 10.02], [1.139, 9.95, 5.668], [5.011, 0.381, 11.496], [4.047, 5.658, 9.327], [8.544, 0.18, 8.979], [5.803, 9.532, 7.186], [6.145, 2.661, 7.725], [0.892, 7.412, 6.406], [7.179, 6.339, 8.413], [5.794, 2.285, 13.183], [1.364, 3.66, 9.06], [0.257, 10.054, 10.819], [2.012, 0.276, 8.643], [4.918, 3.121, 5.41], [2.515, 6.335, 13.179], [10.025, 1.533, 5.566], [1.702, 0.246, 10.255], [5.246, 7.403, 11.101], [5.101, 4.508, 9.075], [3.613, 2.255, 5.921], [4.76, 7.078, 9.5], [6.246, 8.683, 10.961], [1.646, 9.842, 20.849], [8.652, 8.171, 21.979], [-0.087, 5.734, 20.371], [0.511, 3.601, 15.769], [8.652, 2.807, 19.741], [6.952, 5.714, 16.43], [8.661, 4.745, 20.877], [1.702, 5.226, 14.616], [4.978, 7.95, 18.014], [6.902, 6.926, 22.107], [1.706, 5.716, 16.74], [6.936, 1.313, 19.584], [5.15, 1.779, 21.554], [2.95, 10.59, 15.942], [8.66, 1.896, 17.757], [1.228, 8.577, 15.972], [0.81, 2.674, 11.673], [5.214, 1.938, 17.86], [3.393, 0.443, 21.386], [6.894, 0.443, 21.398], [5.149, 8.179, 21.973], [5.445, 9.885, 17.715], [3.341, 3.848, 19.148], [5.861, 7.522, 16.17], [1.592, 1.487, 17.819], [3.404, 9.365, 22.689], [8.277, 9.813, 17.607], [8.652, 1.775, 21.57], [-0.315, 0.462, 17.686], [1.666, 1.942, 15.489], [3.633, 0.574, 17.792], [3.413, 5.738, 20.37], [3.454, 6.426, 18.46], [1.651, 1.779, 21.552], [6.897, 6.816, 18.448], [1.641, 7.272, 20.173], [4.649, 7.013, 14.592], [3.408, 1.419, 19.637], [5.432, 4.784, 17.312], [0.116, 9.033, 18.319], [1.594, 2.748, 19.734], [5.163, 4.751, 20.866], [-0.086, 5.981, 14.724], [-0.108, 0.441, 21.396], [5.143, 7.271, 20.167], [3.402, 6.924, 22.11], [8.693, 6.963, 16.516], [-0.102, 9.361, 22.698], [3.45, 8.713, 14.144], [6.902, 0.848, 17.363], [6.892, 9.364, 22.698], [3.494, 7.883, 16.461], [1.662, 4.749, 20.868], [-0.097, 6.92, 22.116], [6.951, 3.85, 19.356], [6.917, 5.735, 20.369], [-0.084, 3.836, 19.219], [6.259, 5.474, 14.589], [8.378, 4.316, 16.487], [5.151, 9.844, 20.837], [3.53, 4.609, 17.152], [3.113, 9.186, 18.486], [10.066, 5.333, 16.556], [8.799, 7.957, 18.209], [5.237, 2.83, 19.757], [1.648, 8.174, 21.978], [3.734, 5.325, 15.209], [-0.12, 6.448, 18.391], [-0.138, 1.331, 19.612], [8.655, 7.268, 20.171], [8.646, 9.838, 20.852], [1.73, 7.706, 17.919], [6.79, 5.913, 12.856], [-0.314, 9.362, 14.387], [5.321, 7.135, 12.756], [9.118, 2.703, 15.509], [3.478, 7.92, 11.321], [6.801, 1.027, 15.35], [5.099, 3.904, 14.506], [3.02, 9.918, 12.297], [3.265, 2.827, 16.336], [0.26, 2.436, 9.822], [1.571, 4.255, 10.708], [9.905, 1.574, 12.631]]}, "run_times": ["melt and quench of 2 cells with the learned potential PET-MAD, 64 runs (156 atoms): 2,222 to 4,991 s each on 4 vCPUs (AMD EPYC, Intel Xeon).", "r²SCAN relaxation, 127 runs (156 atoms): 95 to 758 s each on 16 vCPUs (AMD EPYC, Intel Xeon).", "HSE06 single point, 4 runs (156 atoms): 324 to 595 s each on 16 vCPUs (AMD EPYC, Intel Xeon)."]}